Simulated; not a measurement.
{"material": "amorphous W₆₂N₃₈", "nominal_atomic_percent": {"N": 38, "W": 62}, "how_its_cells_were_made": "The learned potential PET-MAD-S 1.6 cooled 6 melts of about 100 atoms (starting temperature 4000 to 4400 K) at 89 to 97 K/ps, with its pressure corrected to DFT's, to 45% of their starting temperature, and then to 300 K in a few ps. VASP, in r²SCAN at one k-point, without spin, then relaxed each glass's atoms and volume at 0 K. Springs keep nitrogen atoms from pairing while a cell is hot, so a real melt might lose that nitrogen as gas. So fast a quench leaves more disorder than a real glass has, and the composition may really crystallise or unmix.", "cells": 6, "density": {"method": "The volume that VASP's r²SCAN gave after the learned potential's quench.", "known_error": "Against 31 measured amorphous metals it was 3% high on average, and its root-mean-square error in a change was 9%.", "g_per_cm3": 15.3}, "resistivity": {"method": "Calculated by the Kubo–Greenwood formula, in r²SCAN without spin, by our plane-wave PAW DFT code, at 500 eV on a shifted 3×3×3 mesh. The formula's delta function is broadened to a half-width of 0.1 eV at 1/e of its height. The cells' conductivities are averaged over the axes and then over the cells. The structure is VASP's relaxed one, with no thermal motion, so the temperature enters only by the Fermi function. Spin–orbit coupling, localisation beyond the cell, and a real sample's impurities, voids and surfaces are left out.", "known_error": "It narrowly missed our bar on 93 measured amorphous metals with under 40% of Mn, Fe and Co. It was about 10% low on average, and the root-mean-square error of the logarithm was 26% (32% among films), against 53% for one constant. By a split made afterwards, the 71 that are based on transition metals give 21% against 28%, with 83% of clearly different pairs in the right order, where our bar is 85%. All ten that measure over 300 µΩ cm came out at 0.4 to 0.7 of that. Only one of the 93 held nitrogen, and none was a boride or phosphide of an early transition metal.", "numerical_tests": "In tests on other cells, a 4×4×4 mesh moved seven resistivities by −2 to +7%. In PBEsol, 200 atoms moved three glasses' by about 1%, and raised a better conductor's by 19%. Our own sum on VASP's matrix elements agreed within 3% in three cells, in r²SCAN and PBEsol.", "cautions": ["Some of these results are doubtful; see the notes after them."], "at_300_k_microohm_cm": 239.0, "its_standard_error_over_the_cells": 4.0, "by_cell_microohm_cm": {"1": 243.0, "2": 231.0, "3": 231.0, "4": 258.0, "5": 241.0, "6": 232.0}, "at_other_broadenings_microohm_cm": {"0.05 eV": 266.0, "0.2 eV": 227.0, "0.4 eV": 209.0}, "notes_on_the_results": {"cautions": ["In cells 1, 3, 4 and 5, the program found no broadening at which the conductivity is level at 300 K.", "The ten checked alloys that were calculated at over 200 µΩ cm came out at 0.5 to 1.4 of their measured values, and mostly too low."]}}, "thermal_conductivity": {"method": "The electrons' part is from the same Kubo–Greenwood sums, in r²SCAN without spin, by our plane-wave PAW DFT code. The vibrations' part is by the harmonic theory of Allen and Feldman, in r²SCAN without spin, by our plane-wave PAW DFT code. That relaxed the atoms of cells 1 and 2 again, and found the force constants by perturbation theory, at 500 eV and Γ with the levels smeared by 0.2 eV. They were interpolated to 4×4×4 wavevectors, and the theory's delta function was given a standard deviation of 0.62 to 0.63 meV. The structure is frozen at every temperature. Anharmonicity and the long free paths of sound waves are left out.", "known_error": "It failed our check on 17 totals from laboratories, with a root-mean-square error of the logarithm of 44%, against 42% for a guess from one resistivity for all. Without one paper's three Fe–Sn films, whose values are indirect, those are 27 and 39%. By a split made afterwards, the seven non-magnetic ones, all bulk glasses of Zr or Pd, give 9 and 15%, but are too few to judge by. The electrons' part has the resistivity's error. In five non-magnetic glasses the vibrations' part was 0.4 to 0.8 of what the measured total leaves after the Wiedemann–Franz law. Only room temperature was compared.", "cautions": ["Some of these results are doubtful; see the notes after them."], "total_at_300_k_w_per_m_k": 3.67, "electrons_part_at_300_k_w_per_m_k": 3.12, "their_lorenz_number_v2_per_k2": 2.49e-08, "vibrations_part_at_300_k_w_per_m_k": 0.55, "total_by_temperature_w_per_m_k": {"100 K": 1.45, "150 K": 2.03, "200 K": 2.58, "250 K": 3.13, "300 K": 3.67, "400 K": 4.76, "500 K": 5.85, "600 K": 6.97}, "notes_on_the_results": {"cautions": ["In cell 1, some interpolated modes away from Γ are imaginary, and are left out."]}}, "thermopower": {"method": "The same Kubo–Greenwood sums, in r²SCAN without spin, by our plane-wave PAW DFT code.", "known_error": "It isn't converged in the mesh or the broadening, and halving or doubling that flipped its sign in about a third of 270 alloys. In three papers' nine glasses, eight of them based on Ca or Ga, its sign was right, and its root-mean-square error was 4 µV/K, against 6 for guessing zero. It didn't follow their changes with composition.", "at_300_k_microvolt_per_k": -3.3, "its_standard_error_over_the_cells": 3.0, "at_other_broadenings_microvolt_per_k": {"0.05 eV": -7.0, "0.2 eV": -1.6}}, "density_of_states": {"method": "Our sums over the same levels, in r²SCAN without spin, by our plane-wave PAW DFT code, each broadened by exp(−x²/s²) with s = 0.15 eV, and counting both spins.", "known_error": "It wasn't checked against measurements. A measured Sommerfeld coefficient is larger than the bare one, by the electrons' coupling to vibrations and spins.", "at_the_fermi_level_per_ev_and_atom": 0.41, "bare_sommerfeld_coefficient_mj_per_k2_and_mole_of_atoms": 0.97, "by_depth_below_the_fermi_level_per_ev_and_atom": {"0.5 eV": 0.46, "1 eV": 0.53, "1.5 eV": 0.55, "2 eV": 0.59, "2.5 eV": 0.65, "3 eV": 0.67, "3.5 eV": 0.65, "4 eV": 0.6, "4.5 eV": 0.52, "5 eV": 0.52, "5.5 eV": 0.49, "6 eV": 0.55, "6.5 eV": 0.6, "7 eV": 0.63, "7.5 eV": 0.58, "8 eV": 0.49}}, "thermodynamics": {"method": "Our harmonic sums over the modes of cells 1 and 2, in r²SCAN without spin, by our plane-wave PAW DFT code, at constant volume and with no part for electrons or spins.", "known_error": "They weren't checked against measurements. They leave out anharmonicity, expansion, the glass transition and the configurational entropy.", "heat_capacity_j_per_g_k": {"100 K": 0.0963, "150 K": 0.125, "200 K": 0.145, "250 K": 0.16, "300 K": 0.17, "400 K": 0.184, "500 K": 0.192, "600 K": 0.197}, "vibrational_entropy_at_300_k_j_per_k_and_mole_of_atoms": 26.2, "zero_point_energy_mev_per_atom": 54.9}, "run_times": ["r²SCAN ground state and Kubo–Greenwood sums in our DFT code, 6 runs (100 atoms): 140 to 167 s each on 16 vCPUs (AMD EPYC).", "r²SCAN relaxation, perturbation theory and Allen–Feldman sums in our DFT code, 2 runs (100 atoms): 542 to 568 s each on 16 vCPUs (AMD EPYC)."]}